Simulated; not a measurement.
{"formula": "LiRuO4", "space_group": "Cmcm", "property": "magnetic ordering temperature, exchange couplings and magnons", "method": {"name": "r²SCAN linear response, with a classical Monte Carlo", "program": "The DFT code and UppASD 6.0.2"}, "notes": ["These values belong to the calculated collinear order, which may well not be the real one, and another order would have others.", "The spins are turned slightly, with all the electrons free to relax, and the energy is mapped on E = −Σ J e·e over pairs of unit vectors, so a positive J favours parallel spins.", "The Curie–Weiss temperature is much rougher than an ordering temperature, and can have the wrong sign where couplings compete.", "A coupling's neighbours are the number of such pairs that an atom of its first site has, on average.", "An element's sites are numbered as they come in the structure.", "The remaining notes are on the crystal's structure and ground state.", "Without a U, r²SCAN can turn an insulating oxide or halide with moments into a metal.", "r²SCAN can give a metal moments that are too large, or that the real one lacks, and can choose the wrong order."], "caution": "Some of these results are doubtful; see the notes after them.", "values": {"curie_temperature_K": 103, "mean_field_temperature_K": 160, "curie_weiss_temperature_K": 160, "model_keeps_the_order": true, "magnon_bandwidth_meV": 158, "spin_wave_stiffness_meV_Å2": 180, "exchange_stiffness_pJ_per_m": 0.94, "mean_spins_with_what_they_induce_μB": {"Ru": 1.0}, "chief_couplings": [{"pair": "Ru–Ru", "distance_Å": 3.98, "neighbours": 2, "J_meV": 12.5}, {"pair": "Ru–Ru", "distance_Å": 4.63, "neighbours": 4, "J_meV": 4.3}, {"pair": "Ru–Ru", "distance_Å": 5.1, "neighbours": 4, "J_meV": 0.8}, {"pair": "Ru–Ru", "distance_Å": 5.68, "neighbours": 2, "J_meV": 2.3}, {"pair": "Ru–Ru", "distance_Å": 6.34, "neighbours": 2, "J_meV": -1.1}, {"pair": "Ru–Ru", "distance_Å": 8.14, "neighbours": 8, "J_meV": -0.34}]}, "structure": {"cell": {"a": 5.68, "b": 8.475, "c": 6.34}, "sites": [["Li", "4a", 0, 0, 0], ["Ru", "4c", 0, 0.3577, 0.25], ["O", "8f", 0, 0.2436, 0.0275], ["O", "8g", 0.2481, 0.4777, 0.25]], "relaxed_in": "r²SCAN", "starting_structure": "a calculated one from the Alexandria database"}, "ground_state": {"method": "r²SCAN", "program": "dft", "energy_above_hull_meV_per_atom": 73, "magnetic_order": "ferromagnetic"}, "notes_on_the_results": {"notes": ["An oxide or a halide without a gap is often a false metal, whose couplings can be far from the real crystal's.", "In this calculation it is a metal. The moment on O1 (0.12 μB) counts as induced, and not as a spin. Induced moments are by Hirshfeld's partitioning.", "All of one atom's couplings add up to: Ru +41.3 meV. The model fades them out between 12 and 24 Å, and each sum is of the faded ones, though the chief couplings are given whole.", "In the model this order is stable against every small turn, so no spiral, canting or other order lies lower.", "Moments this small change their size as they turn, which the model leaves out, so the temperatures may be wrong by a factor of two or more.", "The magnons are from linear spin-wave theory without anisotropy. Their stiffness is the geometric mean of three principal values that run from 120 to 220 meV Å². The higher magnons would be broadened by the electrons' spin flips. The model holds these small moments at a fixed size, so its magnons may be far off.", "The response is on a k-mesh of 600 points, with a smearing of 0.1 eV.", "A metal's distant couplings converge slowly. In our test on 142 metals of up to 16 atoms, by the force theorem, a k-mesh 1.5 times as fine, with the couplings faded out by 36 Å, changed the mean-field temperature by a median 1%. It changed those stiffnesses and magnon speeds that we would give as values by a median 3%, and one in ten by over 14%, and it reversed the order's stability against small turns in 9 of the metals.", "The remaining notes are on the crystal's structure and ground state.", "Learned potentials relaxed some other structures of this formula and put them higher, and DFT didn't calculate them, so one may still be lower.", "The ground state leaves out spin–orbit coupling, which is strong on Ru, and can change or remove the moments, and with them the order and any gap."]}, "run_times": {"this_property": ["r²SCAN single point (12 atoms, 128 k-points, spin-polarised, light settings): 18 s on 4 vCPUs (Intel Xeon).", "r²SCAN single point with exchange couplings (12 atoms, 600 k-points, spin-polarised): 3.9 min on 8 vCPUs (Intel Xeon).", "UppASD, classical Heisenberg Monte Carlo temperature scan with the model's ground state and spin waves (2 spins and 760 couplings per cell, supercells of some thousands of spins): 3.8 min on 2 vCPUs (Intel Xeon).", "Together these used 40 vCPU-minutes."]}}